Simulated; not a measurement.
{"formula": "Sc5MgRh4", "space_group": "P4/mmm", "property": "orbital make-up of the electronic states", "method": {"name": "r²SCAN, with Löwdin's projections of the states", "program": "our DFT code", "known_error": "In our tests on 61 crystals, our DFT code and VASP agreed within 0.05 eV on a centre and 1 point on a share nine times in ten, but another choice of orbitals often changes a share by 10 to 60% of itself, and typically moves a centre by 0.1 eV, or by 0.3 for an early metal's d and 0.7 for a metal's p."}, "notes": ["Our DFT code projects the states on free atoms' orbitals, made orthogonal by Löwdin's method, and our own script averages over energy, so counts and shares are approximate.", "A shell's centre is the mean energy of the middle 80% of its filled states, over all its element's atoms, and its marks are the means around their 10% and 90% points. Its count includes its share of the bonds, so a formally empty shell has one too.", "Energies are from the Fermi level, and states are counted down to −12 eV, or −17 for Sc 3d. A shell may have gaps between its marks, so its centre is a mean and needn't be a level. Weight in a distant band can pull a mark far out, and the centre too.", "Densities of states are of both spins, and are converged to about 5%, except beside narrow peaks and in dips. Those at the Fermi level are averaged over about 0.1 eV, so beside a steep edge they take in its tail.", "The rest of the states lies in shells that aren't named, such as most elements' outer s, or in no orbital, as between the atoms. Most metals' empty p shells aren't projected on, so their neighbours' counts and shares take in part of that weight.", "The d shell of Sc is wide enough to take in part of the neighbours' states, so its weight in the filled states and at the Fermi level can be too high."], "structure": {"cell": {"a": 3.222, "c": 17.263}, "sites": [["Sc", "1a", 0, 0, 0], ["Sc", "2g", 0, 0, 0.1857], ["Sc", "2g", 0, 0, 0.3704], ["Mg", "1d", 0.5, 0.5, 0.5], ["Rh", "2h", 0.5, 0.5, 0.0932], ["Rh", "2h", 0.5, 0.5, 0.2816]], "relaxed_in": "r²SCAN", "starting_structure": "a calculated one from the Alexandria database"}, "values": {"filled_shells": {"Sc 3d": {"electrons_per_atom": 1.8, "centre_eV": -2.47, "lower_mark_eV": -4.2, "upper_mark_eV": -0.5}, "Rh 4d": {"electrons_per_atom": 8.4, "centre_eV": -3.02, "lower_mark_eV": -4.1, "upper_mark_eV": -1.9}}, "states_at_the_fermi_level_per_eV_per_atom": 0.39, "mean_states_per_eV_per_atom_in_ranges_from_the_fermi_level": {"−1.5 to 0 eV": 0.43, "−0.3 to 0 eV": 0.33, "0 to 0.3 eV": 0.53, "0 to 1.5 eV": 0.95}, "shares_at_the_fermi_level_percent": {"Sc 3d": 47, "Rh 4d": 30, "the rest": 23}, "states_at_the_fermi_level_per_eV_per_atom_of_its_element": {"Sc 3d": 0.37, "Rh 4d": 0.3}}, "ground_state": {"method": "r²SCAN", "program": "our DFT code", "energy_above_hull_meV_per_atom": 2, "magnetic_order": "none"}, "notes_on_the_results": {"notes": ["Within 1.5 eV of the Fermi level the density of states, per eV and atom and averaged over about 0.1 eV, is highest (1.54) at the upper end of that range. Within 1.5 eV of the Fermi level it is lowest (0.31) at −0.20 eV."]}, "run_times": {"this_property": ["Our DFT code, r²SCAN single point with density of states (10 atoms, 363 k-points, 1,600-point k-mesh for the density of states): 19 s on 16 vCPUs (AMD EPYC)."]}}